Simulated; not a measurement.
{"formula": "YZn2Ga", "space_group": "Amm2", "property": "optical response and colour of a metal", "method": {"name": "r²SCAN", "program": "dft", "known_error": "In our tests on 21 metals, its reflectance near 633 nm missed the measured one by 4 percentage points in the median, but by 19 to 28 in copper, TiN and AuAl₂, and in an earlier test by 38 in VN."}, "notes": ["The spectrum is that of independent particles, without local fields or spin–orbit coupling. The free electrons' damping isn't calculated, but taken as 0.1 eV. The transitions between bands are smeared by 0.1 eV, and their lifetimes, which would smooth peaks and dips, are left out.", "A reflectance is a flat surface's at normal incidence, and the colour is that of its mirror reflection in daylight. They and ε are means over polarisations. The film is free-standing and has that mean ε, and the sunlight is AM1.5G. The sphere is far smaller than the wavelength, and a value for a range is a mean over photon energy.", "The lowest plasmon is taken as the first energy at which ε₁ rises through zero with an ε₂ under 2, or under 5 if that zero is sharp. The strongest peak of energy loss can lie far higher. Over 8 eV ε₁ often grazes zero, so the plasmon can be many eV wide, and another zero could have counted. Its energy hasn't been tested against measurement."], "structure": {"cell": {"a": 6.511, "b": 4.394, "c": 10.172}, "sites": [["Y", "2a", 0, 0, 0], ["Y", "2b", 0.5, 0, 0.1916], ["Zn", "2a", 0, 0, 0.2953], ["Zn", "2b", 0.5, 0, 0.8939], ["Zn", "4c", 0.191, 0, 0.7198], ["Ga", "4c", 0.3031, 0, 0.4809]], "relaxed_in": "r²SCAN", "starting_structure": "a calculated one from the Alexandria database"}, "values": {"unscreened_plasma_energy_of_free_electrons_eV": 3.8, "least_unscreened_plasma_energy_over_polarisations_eV": 3.24, "polarisation_of_plasmon_and_onset": "along b", "lowest_plasmon_eV": 13.94, "interband_onset_eV": null, "reflectance_percent": {"450 nm": 58, "550 nm": 57, "633 nm": 56, "650 nm": 56}, "permittivity_at_633_nm": {"ε1": 3.0, "ε2": 25}, "interband_ε2": {"0.5 eV": 35, "0.75 eV": 40, "1 eV": 36, "1.25 eV": 30, "1.5 eV": 29, "2 eV": 25, "3 eV": 18, "5 eV": 7.3}, "colour_CIELAB": {"L*": 80, "a*": -1, "b*": -1, "C*": 1}, "sunlight_absorbed_by_an_opaque_piece_percent": 41, "daylight_through_a_10_nm_film_percent": 17, "width_of_hyperbolic_range_eV": 0.0, "absorption_of_a_small_sphere_in_water_um2_per_um3": {"400 to 700 nm": 11, "700 to 1350 nm": 4.4}, "mean_interband_ε2_from_800_to_2500_nm": 34}, "ground_state": {"method": "r²SCAN", "program": "dft", "energy_above_hull_meV_per_atom": 53, "magnetic_order": "none"}, "notes_on_the_results": {"notes": ["The free electrons' plasma energy is 3.80 eV (3.2 along a, 4.2 along b and 3.8 along c). The plasmon is given for light polarised along b, where the crystal conducts best. That polarisation's ε₁ first rises through zero at 0.90 eV, but with an ε₂ of 28 that is too damped to count as a plasmon. The lowest zero that is sharp, or has little loss, is the plasmon at 13.94 eV.", "Up to 8 eV, the mean ε₂ of the transitions between bands has a local peak of 44 at 0.8 eV. For light polarised along b, the ε₂ of the transitions between bands is already over 1 at 0.3 eV, the lowest energy that is looked at, so no onset is given. A clear window, in which it stays under 1 just above the plasmon, is looked for only where the plasmon lies under 5 eV.", "At 633 nm, by axis, ε is −1.9 + 26i along a, 8.1 + 21i along b and 2.7 + 29i along c. Depending on the polarisation, it reflects 59% along a, 50% along b and 58% along c, a contrast of 9 points.", "The absorption of a small sphere of it in water has no strong, clear peak between 0.5 and 5 eV, but rises to 67 μm² per μm³ by 5 eV. The sphere's plasmon needs ε₁ near −3.5 and a small ε₂.", "From 1.74 eV to 2.83 eV, ε₁ is negative for one polarisation and positive for another, and that is the widest of several such stretches. But to count as hyperbolic it has to be larger in size than ε₂ in both, and no such range is 0.05 eV wide. Within that stretch it comes nearest at 2.33 eV, where ε is 0.36 + 24i along a, 4.4 + 23i along b and −5.4 + 29i along c."]}, "run_times": {"this_property": ["r²SCAN single point with independent-particle optics (8 atoms, 480 k-points, 240-point k-mesh for the optics, 102 bands, k·p interpolation between the k-points): 1.9 min on 4 vCPUs (AMD EPYC)."]}}